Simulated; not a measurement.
{"material": "amorphous Sb₇S₅₀Te₄₃", "nominal_atomic_percent": {"S": 50.0, "Sb": 7.0, "Te": 43.0}, "how_its_cells_were_made": "A learned potential (a NEP) cooled 6 melts of about 99 atoms (starting temperature 1200 K) at 0.7 K/ps, under 0.3 GPa, and another, PET-MAD, annealed them. VASP, in r²SCAN+rVV10 without spin, then relaxed each glass's atoms and volume at 0 K. The melts were cooled under a load, which was chosen to bring six trial glasses near their measured densities. So fast a quench leaves more disorder than a real glass has, and the composition may really crystallise or unmix.", "cell": "Number 2 of 6. One cell's values scatter about the glass's.", "atoms_in_the_cell": {"S": 50, "Sb": 8, "Te": 43}, "structure": {"method": "A learned potential's quench, last relaxed in r²SCAN+rVV10 by our DFT code.", "cubic_cell_side_angstrom": 14.62, "positions_angstrom": {"S": [[4.07, 5.11, 3.0], [12.88, 0.26, 6.34], [11.65, 7.73, 1.05], [5.71, 7.0, 13.48], [4.8, 5.12, 13.53], [0.14, 5.44, 6.87], [7.71, 5.24, 4.16], [14.25, 10.07, 0.21], [8.74, 8.46, 10.85], [4.74, 7.76, 4.5], [9.97, 0.46, 3.64], [1.6, 7.46, 9.56], [3.71, 4.13, 6.99], [11.51, 5.28, 5.45], [5.04, 0.67, 6.19], [14.41, 6.54, 14.38], [6.78, 2.43, 1.87], [2.76, 9.13, 14.44], [11.72, 0.49, 11.92], [12.14, 6.25, 3.76], [14.17, 10.84, 5.68], [13.54, 5.6, 10.94], [12.66, 9.11, 11.71], [11.75, 13.22, 5.66], [3.33, 1.28, 13.66], [6.35, 3.51, 10.75], [5.21, 11.49, 1.8], [3.08, 1.9, 10.33], [6.42, 8.66, 3.82], [6.31, 11.16, 10.7], [0.82, 3.21, 12.73], [8.51, 5.65, 8.41], [11.79, 11.4, 2.32], [2.37, 11.0, 11.73], [8.28, 8.81, 1.18], [5.39, 7.18, 9.78], [6.53, 8.0, 1.75], [2.92, 2.05, 3.95], [5.51, 9.95, 7.29], [8.25, 3.54, 5.06], [0.57, 14.36, 11.38], [12.04, 0.12, 9.92], [14.62, 10.73, 8.92], [7.37, 12.96, 7.87], [2.89, 5.57, 14.23], [9.64, 10.26, 6.06], [9.8, 11.55, 2.82], [10.25, 14.42, 8.96], [9.9, 2.27, 0.06], [9.9, 14.06, 5.42]], "Sb": [[0.31, 8.54, 12.95], [6.11, 13.5, 9.9], [0.64, 2.1, 10.51], [11.81, 10.07, 0.19], [3.02, 14.35, 11.54], [4.88, 2.96, 5.19], [13.36, 4.65, 13.2], [7.57, 10.58, 8.63]], "Te": [[2.64, 9.63, 3.95], [10.33, 6.07, 13.32], [11.63, 13.05, 13.28], [3.3, 7.22, 1.41], [13.91, 2.35, 3.89], [1.7, 12.64, 0.48], [13.48, 11.25, 10.94], [7.78, 2.88, 12.68], [0.41, 11.52, 3.52], [8.93, 7.73, 7.07], [4.2, 8.67, 12.47], [6.42, 14.5, 4.29], [1.35, 5.36, 10.79], [9.38, 11.76, 12.1], [2.17, 5.55, 5.57], [0.09, 4.15, 2.05], [3.8, 14.44, 0.9], [6.16, 14.17, 13.67], [0.52, 13.99, 6.91], [14.56, 7.69, 7.75], [9.99, 7.61, 2.79], [0.71, 7.71, 3.44], [7.65, 6.45, 10.56], [3.29, 13.06, 8.41], [10.25, 4.3, 1.08], [10.07, 3.97, 11.56], [9.41, 1.99, 8.19], [1.73, 13.81, 4.47], [6.0, 11.75, 4.06], [6.75, 2.08, 8.81], [2.97, 3.33, 1.91], [14.5, 0.11, 0.14], [12.86, 0.26, 2.3], [11.07, 8.13, 8.8], [13.09, 8.74, 4.89], [2.56, 10.61, 9.46], [8.37, 14.31, 11.83], [7.2, 4.64, 1.73], [8.8, 13.52, 1.81], [5.4, 7.55, 7.37], [11.14, 10.72, 7.82], [7.07, 11.66, 0.11], [10.69, 3.15, 4.55]]}}, "density": {"method": "The volume that VASP's r²SCAN+rVV10 gave after the learned potential's quench.", "known_error": "It was about 4% under the measured density in 32 chalcogenide glasses and films.", "g_per_cm3": 4.28}, "thermal_conductivity": {"method": "Calculated by the harmonic theory of Allen and Feldman, in r²SCAN+rVV10 without spin, by our plane-wave PAW DFT code. That relaxed the cell's atoms again at its volume, to 0.003 eV/Å, and found its force constants by perturbation theory, at 300 eV and Γ. They were interpolated to 4×4×4 wavevectors. The long-ranged forces of the Born charges are left out in this cell, and the levels there are smeared by 0.05 eV. A mode's diffusivity sums its couplings to the others by the heat flux, and we gave that sum's delta function a Gaussian's standard deviation of 0.39 meV, which is four spacings of the lower half of the modes. The modes have Bose–Einstein statistics, and the structure is frozen at every temperature. Anharmonicity, the long free paths of sound waves, any electrons' heat and a film's interfaces are left out.", "known_error": "It usually reads low, and it failed its check on changes. For about 35 chalcogenide glasses and films at room temperature, it gave a median of about 0.75 of the measured value, and 0.6 to 1.15 for eight in ten. Most bulk selenides read about 0.7, as did Ge₂Sb₂Te₅, the best-measured film, while one laboratory's films and two Te-rich glasses mostly read high. It followed the changes among bulk Ge–Ga–Se glasses, but among like tellurides it did worse than assuming none. Other temperatures are unchecked, and many such glasses soften or crystallise below 600 K.", "at_300_k_w_per_m_k": 0.13, "along_x_y_and_z_at_300_k_w_per_m_k": [0.141, 0.136, 0.112], "by_temperature_w_per_m_k": {"100 K": 0.118, "150 K": 0.125, "200 K": 0.127, "250 K": 0.129, "300 K": 0.13, "400 K": 0.131, "500 K": 0.131, "600 K": 0.131}, "notes_on_the_results": {"cautions": ["Its response to a field was very uneven, or off by over 10% by the program's estimate, so it was run again without the field."]}}, "run_times": ["r²SCAN+rVV10 relaxation, perturbation theory with a field and Allen–Feldman sums in our DFT code (101 atoms): 876 s on 16 vCPUs (AMD EPYC).", "r²SCAN+rVV10 relaxation, perturbation theory and Allen–Feldman sums in our DFT code (101 atoms): 845 s on 16 vCPUs (AMD EPYC)."]}